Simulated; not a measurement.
{"series": "Ions by the loss of Br from SnHₙBr, in the gas", "what_changes": "the number of H ligands, n", "about": "These values are gathered from the members' own records, and the series may have further members that aren't given here. A pair of members is compared in the methods that have both. The methods disagree on it if two put it in opposite orders, each by more than any stated margin, and it's otherwise too close to tell if one is within that margin. Signs are counted likewise. A percentage is null where the mean size is within the margin. Agreement between methods doesn't show that they're right.", "quantities": [{"quantity": "the threshold at 0 K of dissociative attachment, with the electron on what is lost, in eV", "methods_and_checks": ["A threshold is the least energy that an electron has to bring for the parts at rest, with no barrier or resonance calculated, and a negative one means that the step gives out energy. Single points in PySCF, in a triple-zeta basis with diffuse functions (quadruple zeta for CCSD(T)), on ωB97X-D3(BJ) structures, with a shared spin–orbit shift and, unless the value is vertical, zero-point energy. A member may never have been made. Each ion has the lowest form that any start reached. Other isomers weren't searched for, and may lie lower. Thresholds of attachment aren't checked against measurements."], "members": [{"member": "e⁻ + SnBr → Sn + Br⁻", "note": "One determinant may give only part of the spin–orbit lowering of the free Sn, so thresholds that produce it may be too high.", "ωB97M-V": 0.05, "PBE0-D3(BJ)": 0.14, "r²SCAN-D4": 0.15, "B2GP-PLYP-D3(BJ)": 0.15, "CCSD(T)": 0.02}, {"member": "e⁻ + SnHBr → SnH + Br⁻", "ωB97M-V": -0.01, "PBE0-D3(BJ)": 0.08, "r²SCAN-D4": 0.06, "B2GP-PLYP-D3(BJ)": 0.1, "CCSD(T)": 0.0}, {"member": "e⁻ + SnH2Br → SnH2 + Br⁻", "ωB97M-V": -0.98, "PBE0-D3(BJ)": -0.83, "r²SCAN-D4": -0.77, "B2GP-PLYP-D3(BJ)": -0.93, "CCSD(T)": -1.02}, {"member": "e⁻ + SnH3Br → SnH3 + Br⁻", "ωB97M-V": 0.1, "PBE0-D3(BJ)": 0.13, "r²SCAN-D4": 0.06, "B2GP-PLYP-D3(BJ)": 0.17, "CCSD(T)": 0.12}], "agreement": {"margin": 0.05, "all methods": {"on_each_member's_sign": {"agree": 2, "disagree": 0, "too_close_to_tell": 2}, "on_each_pair's_order": {"agree": 3, "disagree": 1, "too_close_to_tell": 2}}, "PBE0-D3(BJ) against ωB97M-V": {"on_each_member's_sign": {"agree": 2, "disagree": 0, "too_close_to_tell": 2}, "on_each_pair's_order": {"agree": 4, "disagree": 0, "too_close_to_tell": 2}, "mean_difference": 0.09, "mean_absolute_difference_as_percent_of_the_mean_size": 31.6, "mean_absolute_difference_in_changes_between_members_as_percent_of_their_mean_size": 10.9}, "r²SCAN-D4 against ωB97M-V": {"on_each_member's_sign": {"agree": 2, "disagree": 0, "too_close_to_tell": 2}, "on_each_pair's_order": {"agree": 4, "disagree": 0, "too_close_to_tell": 2}, "mean_difference": 0.085, "mean_absolute_difference_as_percent_of_the_mean_size": 36.8, "mean_absolute_difference_in_changes_between_members_as_percent_of_their_mean_size": 23.6}, "B2GP-PLYP-D3(BJ) against ωB97M-V": {"on_each_member's_sign": {"agree": 2, "disagree": 0, "too_close_to_tell": 2}, "on_each_pair's_order": {"agree": 4, "disagree": 0, "too_close_to_tell": 2}, "mean_difference": 0.0825, "mean_absolute_difference_as_percent_of_the_mean_size": 28.9, "mean_absolute_difference_in_changes_between_members_as_percent_of_their_mean_size": 6.4}, "CCSD(T) against ωB97M-V": {"on_each_member's_sign": {"agree": 2, "disagree": 0, "too_close_to_tell": 2}, "on_each_pair's_order": {"agree": 4, "disagree": 0, "too_close_to_tell": 2}, "mean_difference": -0.01, "mean_absolute_difference_as_percent_of_the_mean_size": 8.8, "mean_absolute_difference_in_changes_between_members_as_percent_of_their_mean_size": 6.7}}}, {"quantity": "the threshold at 0 K of dissociative ionisation, in eV", "methods_and_checks": ["A threshold is the least energy that an electron has to bring for the parts at rest, with no barrier or resonance calculated, and a negative one means that the step gives out energy. Single points in PySCF, in a triple-zeta basis with diffuse functions (quadruple zeta for CCSD(T)), on ωB97X-D3(BJ) structures, with a shared spin–orbit shift and, unless the value is vertical, zero-point energy. A member may never have been made. Each ion has the lowest form that any start reached. Other isomers weren't searched for, and may lie lower. The check that follows covers only the members that are marked as within it. On 16 measured thresholds of dissociative ionisation (of halomethanes, three hydrides and three carbonyls), ωB97M-V is off by a mean of 0.25 eV (2.1%), which passes the limit of 3% that was set beforehand, as do its trends."], "members": [{"member": "e⁻ + SnBr → Sn⁺ + Br + 2 e⁻", "ωB97M-V": 10.32, "PBE0-D3(BJ)": 10.56, "r²SCAN-D4": 10.73, "B2GP-PLYP-D3(BJ)": 10.44, "CCSD(T)": 10.41}, {"member": "e⁻ + SnHBr → SnH⁺ + Br + 2 e⁻", "ωB97M-V": 10.5, "PBE0-D3(BJ)": 10.7, "r²SCAN-D4": 10.85, "B2GP-PLYP-D3(BJ)": 10.6, "CCSD(T)": 10.57}, {"member": "e⁻ + SnH2Br → SnH2⁺ (as loosely held pieces) + Br + 2 e⁻", "note": "SnH2⁺ has 2 stretched or broken Sn–H bonds (2.47 Å) and 1 new H–H contact at a bonding distance (0.76 Å). Without the long bonds, its pieces are Sn (Hirshfeld charge +0.86) and H2 (Hirshfeld charge +0.14). So this value isn't comparable with an intact ion's.", "ωB97M-V": 9.97, "PBE0-D3(BJ)": 10.18, "r²SCAN-D4": 10.37, "B2GP-PLYP-D3(BJ)": 9.93, "CCSD(T)": 9.99}, {"member": "e⁻ + SnH3Br → SnH3⁺ + Br + 2 e⁻", "ωB97M-V": 10.89, "PBE0-D3(BJ)": 11.02, "r²SCAN-D4": 11.13, "B2GP-PLYP-D3(BJ)": 10.97, "CCSD(T)": 10.99}], "agreement": {"margin": 0.05, "all methods": {"on_each_member's_sign": {"agree": 4, "disagree": 0}, "on_each_pair's_order": {"agree": 6, "disagree": 0}}, "PBE0-D3(BJ) against ωB97M-V": {"on_each_member's_sign": {"agree": 4, "disagree": 0}, "on_each_pair's_order": {"agree": 6, "disagree": 0}, "mean_difference": 0.195, "mean_absolute_difference_as_percent_of_the_mean_size": 1.9, "mean_absolute_difference_in_changes_between_members_as_percent_of_their_mean_size": 11.6}, "r²SCAN-D4 against ωB97M-V": {"on_each_member's_sign": {"agree": 4, "disagree": 0}, "on_each_pair's_order": {"agree": 6, "disagree": 0}, "mean_difference": 0.35, "mean_absolute_difference_as_percent_of_the_mean_size": 3.4, "mean_absolute_difference_in_changes_between_members_as_percent_of_their_mean_size": 19.0}, "B2GP-PLYP-D3(BJ) against ωB97M-V": {"on_each_member's_sign": {"agree": 4, "disagree": 0}, "on_each_pair's_order": {"agree": 6, "disagree": 0}, "mean_difference": 0.065, "mean_absolute_difference_as_percent_of_the_mean_size": 0.8, "mean_absolute_difference_in_changes_between_members_as_percent_of_their_mean_size": 17.0}, "CCSD(T) against ωB97M-V": {"on_each_member's_sign": {"agree": 4, "disagree": 0}, "on_each_pair's_order": {"agree": 6, "disagree": 0}, "mean_difference": 0.07, "mean_absolute_difference_as_percent_of_the_mean_size": 0.7, "mean_absolute_difference_in_changes_between_members_as_percent_of_their_mean_size": 8.8}}}, {"quantity": "the threshold at 0 K of dissociative attachment, with the electron on what remains, in eV", "methods_and_checks": ["A threshold is the least energy that an electron has to bring for the parts at rest, with no barrier or resonance calculated, and a negative one means that the step gives out energy. Single points in PySCF, in a triple-zeta basis with diffuse functions (quadruple zeta for CCSD(T)), on ωB97X-D3(BJ) structures, with a shared spin–orbit shift and, unless the value is vertical, zero-point energy. A member may never have been made. Each ion has the lowest form that any start reached. Other isomers weren't searched for, and may lie lower. Thresholds of attachment aren't checked against measurements."], "members": [{"member": "e⁻ + SnBr → Sn⁻ + Br", "ωB97M-V": 2.17, "PBE0-D3(BJ)": 2.16, "r²SCAN-D4": 2.12, "B2GP-PLYP-D3(BJ)": 2.26, "CCSD(T)": 2.04}, {"member": "e⁻ + SnHBr → SnH⁻ + Br", "ωB97M-V": 2.14, "PBE0-D3(BJ)": 2.13, "r²SCAN-D4": 2.06, "B2GP-PLYP-D3(BJ)": 2.25, "CCSD(T)": 2.09}, {"member": "e⁻ + SnH2Br → SnH2⁻ + Br", "ωB97M-V": 1.11, "PBE0-D3(BJ)": 1.2, "r²SCAN-D4": 1.21, "B2GP-PLYP-D3(BJ)": 1.19, "CCSD(T)": 1.07}, {"member": "e⁻ + SnH3Br → SnH3⁻ + Br", "ωB97M-V": 1.47, "PBE0-D3(BJ)": 1.56, "r²SCAN-D4": 1.54, "B2GP-PLYP-D3(BJ)": 1.58, "CCSD(T)": 1.49}], "agreement": {"margin": 0.05, "all methods": {"on_each_member's_sign": {"agree": 4, "disagree": 0}, "on_each_pair's_order": {"agree": 5, "disagree": 0, "too_close_to_tell": 1}}, "PBE0-D3(BJ) against ωB97M-V": {"on_each_member's_sign": {"agree": 4, "disagree": 0}, "on_each_pair's_order": {"agree": 5, "disagree": 0, "too_close_to_tell": 1}, "mean_difference": 0.04, "mean_absolute_difference_as_percent_of_the_mean_size": 2.9, "mean_absolute_difference_in_changes_between_members_as_percent_of_their_mean_size": 10.4}, "r²SCAN-D4 against ωB97M-V": {"on_each_member's_sign": {"agree": 4, "disagree": 0}, "on_each_pair's_order": {"agree": 5, "disagree": 0, "too_close_to_tell": 1}, "mean_difference": 0.01, "mean_absolute_difference_as_percent_of_the_mean_size": 4.4, "mean_absolute_difference_in_changes_between_members_as_percent_of_their_mean_size": 17.1}, "B2GP-PLYP-D3(BJ) against ωB97M-V": {"on_each_member's_sign": {"agree": 4, "disagree": 0}, "on_each_pair's_order": {"agree": 5, "disagree": 0, "too_close_to_tell": 1}, "mean_difference": 0.0975, "mean_absolute_difference_as_percent_of_the_mean_size": 5.7, "mean_absolute_difference_in_changes_between_members_as_percent_of_their_mean_size": 2.9}, "CCSD(T) against ωB97M-V": {"on_each_member's_sign": {"agree": 4, "disagree": 0}, "on_each_pair's_order": {"agree": 5, "disagree": 0, "too_close_to_tell": 1}, "mean_difference": -0.05, "mean_absolute_difference_as_percent_of_the_mean_size": 3.5, "mean_absolute_difference_in_changes_between_members_as_percent_of_their_mean_size": 11.9}}}]}